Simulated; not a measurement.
{"molecule": "CH3CF=CH2", "what": "The cross section and rate for the ionisation of 2-fluoropropene by electrons, with its polarisability, in the gas", "formula": "C3H5F", "smiles": "C=C(F)C", "about": "Each species is calculated as one molecule in vacuum, in its lowest form found. Molecules are chosen to fill series, and some have never been made.", "series": ["The ions of fluoropropenes, in the gas"], "method": {"structure": "The lowest form found of the neutral, a singlet, from starts that the learned potential OrbMol-v2 proposed. It was relaxed in ωB97X-D3(BJ), in PySCF.", "cross_section": "The binary-encounter-Bethe (BEB) model of Kim and Rudd (Phys. Rev. A 50, 3954), a formula with no fitted constant, on the binding and kinetic energies of Hartree–Fock orbitals from PySCF 2.15.1. Those are in def2-TZVP. The level with the largest share (99%) of the orbital that ωB97X-D3(BJ)'s ion lacks is moved to ωB97M-V's vertical ionisation energy, as is any that lies above that, and the others keep Hartree–Fock's energies, which are often too deep. The rates depend strongly on those levels, so they're rougher than the peak. It's the total over all the ions that a collision gives, but leaves out excitation followed by autoionisation. Orbitals of like energies are listed together.", "on_G₀W₀'s_levels": "The same sum, on ωB97X-D3(BJ)'s orbitals in that basis, with their binding energies from PySCF's G₀W₀ (density-fitted, by analytic continuation), and with no level moved. Each estimates a band of the photoelectron spectrum, without spin–orbit coupling, though beyond about 20 eV a real band often breaks up into satellites. Levels that DFT puts deeper than 40 eV only keep DFT's energies, and are marked so. A level's make-up is Löwdin's, in the free atoms' orbitals.", "dipole_and_polarisability": "ωB97M-V without its VV10 term, in PySCF, with all electrons in x2c-TZVPPall and diffuse functions. The polarisability is the electronic part alone, from the dipole in small static fields."}, "checks_against_measurements": ["On 13 measured peak cross sections of main-group molecules (etchants, CO2 and halides of Si, Ga, Ge and Sn), BEB on Hartree–Fock's levels is off by a mean of 1.54 Å² (20.6%), and it misses the limits that were set beforehand (20% in values, 50% in their differences, and 85% of those with the right sign). Its mean signed error is -9.8%, and its largest is 3.71 Å². Its differences between related molecules are 38% off, and 10 of the 11 that are clearly not zero have the right sign. On those 13, BEB on G₀W₀'s levels is off by 22.7%, and misses the limits too. On 7 more (alcohols, oxides of nitrogen and C2H2), which are too few to judge, the two are off by 12.5% and 20.6%, or 16.1% and 19.5% with a rough value for SiMe4.", "The rates, and the cross sections away from the peak, aren't checked.", "On 240 measured photoelectron bands up to 20 eV, of 50 small closed-shell molecules with no metal (matched in order), G₀W₀ is off by a mean of 0.24 eV (1.6%) and at most 1.0 eV, which passes the limit of 3% that was set beforehand. On 58 measured first bands of closed shells, many with heavy atoms, G₀W₀ is off by a mean of 0.15 eV (1.3%) and at most 0.5 eV, which passes the limit of 3% that was set beforehand. Radicals' aren't checked.", "On 16 measured polarisabilities (of hydrides, halides, three metallocenes and OsO4), ωB97M-V is off by a mean of 0.31 Å³ (3.6%), which passes the limit of 6% that was set beforehand, as do its trends. Its mean signed error is -2.2%, and its largest is 0.93 Å³. Its differences between related molecules are 11% off, and 23 of the 23 that are clearly not zero have the right sign."], "vertical_ionisation_energy_eV": {"ωB97M-V": 9.79, "PBE0-D3(BJ)": 9.74, "r²SCAN-D4": 9.62, "B2GP-PLYP-D3(BJ)": 9.86, "CCSD(T)": 10.06}, "Hartree–Fock_orbitals_[binding_eV,kinetic_eV,electrons]": [[10.0, 34.1, 2, "moved to the ionisation energy"], [14.6, 41.7, 2], [15.2, 41.5, 2], [15.7, 32.9, 2], [15.8, 40.6, 2], [18.4, 41.4, 2], [18.7, 72.8, 2], [19.0, 64.1, 2], [21.8, 61.9, 2], [26.3, 38.7, 2], [29.3, 45.6, 2], [43.9, 100.2, 2], [306.5, 435.9, 6], [715.6, 1013.4, 2]], "BEB_cross_section_Å²": {"10 eV": 0.0264, "12 eV": 0.301, "15 eV": 0.698, "20 eV": 2.01, "30 eV": 4.5, "50 eV": 6.91, "70 eV": 7.64, "100 eV": 7.7, "200 eV": 6.41, "500 eV": 3.9, "1000 eV": 2.41}, "its_peak": {"eV": 86, "Å²": 7.75}, "BEB_rate_coefficient_for_Maxwellian_electrons_m³_per_s": {"kT = 2 eV": {"value": 1.4e-16, "with_the_methods'_highest_and_lowest_ionisation_energies": [1.2e-16, 1.6e-16]}, "kT = 3 eV": {"value": 1.1e-15, "with_the_methods'_highest_and_lowest_ionisation_energies": [1e-15, 1.2e-15]}, "kT = 5 eV": {"value": 7.8e-15, "with_the_methods'_highest_and_lowest_ionisation_energies": [7.4e-15, 8e-15]}, "kT = 10 eV": {"value": 4.5e-14, "with_the_methods'_highest_and_lowest_ionisation_energies": [4.4e-14, 4.6e-14]}}, "on_G₀W₀'s_levels": {"G₀W₀_levels_[binding_eV,kinetic_eV,electrons,make-up]": [[10.0, 39.0, 2, "81% C 2p"], [13.4, 64.4, 2, "45% F 2p, 44% C 2p"], [14.2, 37.9, 2, "50% C 2p, 35% H 1s"], [14.7, 45.9, 2, "42% C 2p, 30% F 2p"], [14.9, 39.6, 2, "51% C 2p, 30% H 1s"], [16.5, 57.2, 2, "54% F 2p, 36% C 2p"], [17.0, 50.2, 2, "43% C 2p, 34% F 2p"], [17.1, 42.4, 2, "52% C 2p"], [19.8, 63.0, 2, "45% F 2p"], [23.3, 39.6, 2, "45% C 2s, 26% C 2p"], [25.5, 46.5, 2, "61% C 2s"], [37.9, 99.6, 2, "77% F 2s"], [280.3, 435.4, 6, "99% C 1s", "DFT's"], [673.8, 1012.8, 2, "100% F 1s", "DFT's"]], "BEB_cross_section_Å²": {"12 eV": 0.238, "15 eV": 0.7, "20 eV": 2.31, "30 eV": 5.09, "50 eV": 7.68, "70 eV": 8.44, "100 eV": 8.47, "200 eV": 7.03, "500 eV": 4.27, "1000 eV": 2.63}, "its_peak": {"eV": 84, "Å²": 8.55}, "BEB_rate_coefficient_for_Maxwellian_electrons_m³_per_s": {"kT = 2 eV": 1.3e-16, "kT = 3 eV": 1.2e-15, "kT = 5 eV": 8.5e-15, "kT = 10 eV": 5e-14}, "agreement": "Its first level, at 10.00 eV, is 2% above ωB97M-V's vertical ionisation energy. Its peak is 10% above that on Hartree–Fock's levels, and its rate at kT = 3 eV is 2% above theirs."}, "in_ωB97M-V": {"dipole_moment_D": 1.62, "mean_polarisability_Å³": 6.04}, "atoms_in_ωB97X-D3(BJ)_Å": "C 0.000 0.000 0.000; C -0.848 -0.983 -0.243; F -1.183 -1.271 -1.525; C -1.541 -1.881 0.723; H 0.272 0.236 1.019; H 0.429 0.577 -0.809; H -1.254 -1.635 1.745; H -2.624 -1.780 0.619; H -1.281 -2.923 0.518", "run_times": ["ωB97X-D3(BJ) relaxations of a neutral species, with its vibrations, and its single points in four functionals and with spin–orbit coupling, and its ions at that structure, its Hartree–Fock orbitals and its dipole in small fields, in PySCF (9 atoms): 247 s on 4 vCPUs (AMD EPYC).", "ωB97X-D3(BJ) single points of a neutral and its cation, with the neutral's Hartree–Fock orbitals and G0W0 levels, in PySCF (9 atoms): 19 s on 4 vCPUs (AMD EPYC)."]}